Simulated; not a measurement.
{"formula": "AsTeSe3", "space_group": "P2_1/m", "property": "Seebeck coefficient against doping and temperature", "of": {"carriers": "electrons"}, "method": {"name": "Boltzmann equation at a constant relaxation time, on r²SCAN's bands with spin–orbit coupling and without rVV10", "program": "The DFT code and BoltzTraP2 26.3.1", "known_error": "In our tests on six undoped semimetals at 300 K, it had the wrong sign in four, and missed the measured coefficients by 9 to 177 μV/K. In later tests with the DFT code on ScAs and WSi₂, whose bands overlap by over 1 eV, it had the right signs, and missed their small coefficients by up to 7 μV/K. Our only test on a doped crystal whose bands overlap by over 0.1 eV in r²SCAN was Cu₃SbSe₄, which is really a semiconductor, and there it missed measured coefficients by up to 340 μV/K. Our checks add no k-points between the lines that a note describes, so a value can occasionally be off by several times what they show, above all where many bands cross near an edge, as in a supercell."}, "notes": ["Each mass is that of one parabolic band with as many electrons and the same conductivity or Seebeck coefficient. Those are of the electrons alone, and count the undoped crystal's own among them.", "The values without an axis are for grains of all orientations side by side. In so low a symmetry the axes are the conductivity's principal ones, which are found anew at each doping and temperature.", "While one sign of carrier conducts, the coefficient depends on how the relaxation time changes with energy, and not on its length. The second set of values has scattering in proportion to the density of states, which in doped crystals missed measurements by more, nearly always falling short, and sometimes had the wrong sign. Among undoped semimetals it had the measured sign in CoSi, NbP, NbAs, TaAs and ScAs, but on r²SCAN's bands not in Fe₂VAl.", "Doping only moves the Fermi level in the static crystal's bands, which is crude at 10²¹ per cm³. Phonon drag and polarons are left out, and whether the crystal can be so doped or so heated isn't calculated."], "caution": "Some of these results are doubtful; see the notes after them.", "values": {"net_doping_per_cm3": [1e+18, 1e+19, 1e+20, 1e+21], "seebeck_coefficient_microvolt_per_K": {"300 K": [2, 2, 2, -1], "600 K": [2, 2, 2, 2], "900 K": [2, 3, 3, 5]}, "seebeck_coefficient_with_scattering_by_density_of_states_microvolt_per_K": {"300 K": [3, 3, 6, 31], "600 K": [10, 10, 13, 36], "900 K": [11, 11, 14, 31]}, "seebeck_coefficient_by_axis_microvolt_per_K": {"best conducting": {"300 K": [5, 5, 4, -4], "600 K": [5, 5, 4, -2], "900 K": [4, 4, 4, 2]}, "second": {"300 K": [-2, -2, -1, 5], "600 K": [-2, -2, -1, 9], "900 K": [0, 0, 1, 12]}, "third": {"300 K": [-2, -2, -3, -12], "600 K": [-4, -4, -6, -18], "900 K": [4, 4, 1, -16]}}, "conductivity_over_relaxation_time_1e18_per_ohm_m_s": {"300 K": [88, 88, 87, 85], "600 K": [87, 87, 87, 86], "900 K": [87, 87, 87, 86]}, "conductivity_over_relaxation_time_by_axis_1e18_per_ohm_m_s": {"best conducting": {"300 K": [160, 160, 150, 150], "600 K": [160, 160, 160, 150], "900 K": [160, 160, 160, 160]}, "second": {"300 K": [99, 99, 99, 95], "600 K": [96, 96, 96, 94], "900 K": [93, 93, 93, 91]}, "third": {"300 K": [8.7, 8.7, 8.7, 10], "600 K": [9.1, 9.1, 9.1, 10], "900 K": [9.7, 9.7, 9.7, 10]}}, "undoped_seebeck_coefficient_microvolt_per_K": {"300 K": 2, "600 K": 2, "900 K": 2}, "undoped_seebeck_coefficient_with_scattering_by_density_of_states_microvolt_per_K": {"300 K": 3, "600 K": 10, "900 K": 11}, "undoped_seebeck_coefficient_by_axis_microvolt_per_K": {"best conducting": {"300 K": 5, "600 K": 5, "900 K": 4}, "second": {"300 K": -2, "600 K": -2, "900 K": 0}, "third": {"300 K": -2, "600 K": -4, "900 K": 4}}, "undoped_conductivity_over_relaxation_time_1e18_per_ohm_m_s": {"300 K": 88, "600 K": 87, "900 K": 87}, "undoped_conductivity_over_relaxation_time_by_axis_1e18_per_ohm_m_s": {"best conducting": {"300 K": 160, "600 K": 160, "900 K": 160}, "second": {"300 K": 99, "600 K": 96, "900 K": 93}, "third": {"300 K": 8.7, "600 K": 9.1, "900 K": 9.7}}, "undoped_carriers_of_each_sign_per_cm3": {"300 K": 1.3e+21, "600 K": 1.3e+21, "900 K": 1.4e+21}, "fermi_level_above_the_conduction_band_bottom_eV": {"300 K": [0.38, 0.38, 0.4, 0.5], "600 K": [0.38, 0.38, 0.39, 0.49], "900 K": [0.38, 0.38, 0.39, 0.48]}, "conductivity_mass_in_electron_masses": {"300 K": [1.2, 1.2, 1.3, 1.6], "600 K": [1.3, 1.3, 1.3, 1.6], "900 K": [1.4, 1.4, 1.4, 1.7]}, "seebeck_mass_in_electron_masses": {"300 K": [0.34, 0.33, 0.3, 0.96], "600 K": [0.55, 0.55, 0.56, 0.76], "900 K": [0.65, 0.65, 0.65, 0.71]}, "highest_power_factor_over_relaxation_time_1e10_W_per_m_K2_s": {"300 K": null}, "doping_at_that_power_factor_per_cm3": {"300 K": null}, "seebeck_coefficient_at_that_power_factor_microvolt_per_K": {"300 K": null}, "overlap_of_these_bands_eV": 1.02}, "structure": {"cell": {"a": 7.44, "b": 3.771, "c": 9.359, "beta": 90.07}, "sites": [["As", "2e", 0.0548, 0.25, 0.1927], ["Te", "2e", 0.4418, 0.25, 0.8095], ["Se", "2e", 0.0387, 0.25, 0.648], ["Se", "2e", 0.3959, 0.25, 0.3438], ["Se", "2e", 0.7775, 0.25, 0.0265]], "relaxed_in": "r²SCAN+rVV10", "starting_structure": "a calculated one from the Alexandria database"}, "ground_state": {"method": "r²SCAN+rVV10", "program": "dft", "energy_above_hull_meV_per_atom": 87, "magnetic_order": "none"}, "notes_on_the_results": {"notes": ["The undoped crystal's own electrons and holes change the coefficient by 10 μV/K or more up to 10²¹ per cm³ at 300 K, up to 10²¹ at 600 K and up to 10²¹ at 900 K, and the second set's often at heavier doping and lower temperature too. Those values, of which some even have their sign reversed, hang on the overlap, and on giving electrons and holes the same relaxation time. r²SCAN can close a real gap. HSE06 gives these bands no gap.", "The bands have an overlap of 1.02 eV, against an overlap of 1.07 eV without spin–orbit coupling. A narrow gap or an overlap can change much with the method, and these results with it.", "Within 0.3 eV of their bottom, the conduction bands have minima at the zone-boundary point k = (0.5, 0.5, −0.5) (one valley) and at the zone-boundary point k = (0.5, 0.5, 0) (one valley, 0.01 eV higher). Here k is in the reciprocal axes of the conventional cell. Valleys with a barrier of under 15 meV between them count as one. Where two bands cross, the interpolation can make the crossing look like a valley.", "The sums count the calculated bands' states within 1.2 eV of the band edges, with BoltzTraP2's limit on the Fermi function's argument (fd._FD_XMAX) set to 60. For the second set, our script finds the mean squared velocity at each energy in bins of 0.005 meV, on up to eight randomly shifted k-meshes.", "BoltzTraP2 interpolated the bands from 2,852 k-points that symmetry leaves distinct, and misses further points in and around the overlap by about 1 meV. The crystal's lattice planes lie up to 9.4 Å apart, so each k-point near a band edge was put on a line of 12 across the zone, at right angles to those planes. As a check, the sums were repeated with lines of half as many, and with a Fourier series that is smoother from one line to the next, and on a coarser mesh of the interpolated bands, each time with other random shifts. That changes the given tables of Seebeck coefficients and conductivities by 1% or less, with a coefficient's size taken as at least 86 μV/K and at most 500. Any that it changes by over 5%, or doesn't give, is null, as is an axis's coefficient wherever its conductivity is. So is any mass or power factor that rests on one, or itself changes by over 10%, or whose best doping isn't settled.", "If the real crystal has a gap, even HSE06 may leave it too narrow or closed, since the structure was relaxed without one, which can move the bonds that set it.", "The undoped values hang on the overlap, and the coefficient above all on the assumption that electrons and holes have the same relaxation time.", "The highest power factor is sought among the dopings of 10¹⁷ to 10²¹ per cm³ that give the coefficient the carriers' own sign, and leave the Fermi level within 0.5 eV of the overlap. At 600 and 900 K there is no such doping."]}, "run_times": {"this_property": ["r²SCAN single point (10 atoms, 36 k-points): 10 s on 4 vCPUs (AMD EPYC).", "r²SCAN single point (10 atoms, 336 k-points): 14 s on 16 vCPUs (AMD EPYC).", "r²SCAN single point with band energies (10 atoms, 168 k-points, bands at 253 k-points): 18 s on 16 vCPUs (AMD EPYC).", "r²SCAN+SOC single point with band energies, 7 runs (10 atoms, 192 k-points): from 34 s (bands at 46 k-points) to 69 s (bands at 140 k-points) on 16 vCPUs (AMD EPYC), summing to 6.8 min.", "r²SCAN+SOC single point with band energies, 9 runs (10 atoms, 192 k-points): from 1.7 min (bands at 227 k-points) to 4.0 min (bands at 226 k-points) on 16 vCPUs (Intel Xeon), summing to 25 min.", "BoltzTraP2, band interpolation and Boltzmann transport, 2 runs (10 atoms, 12 bands, 2,852 irreducible k-points): 1.8 to 2.5 min each on 16 vCPUs.", "BoltzTraP2, band interpolation and Boltzmann transport, 2 runs (10 atoms, 12 bands): 85 s (2,852 irreducible k-points) and 2.0 min (2,270 irreducible k-points) on 4 vCPUs (AMD EPYC).", "BoltzTraP2, band interpolation and search for valleys (10 atoms, 12 bands, 819 irreducible k-points): 23 s on 4 vCPUs (AMD EPYC).", "Together these used 10 vCPU-hours."]}}